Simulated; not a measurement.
{"formula": "Ca6PoSe5", "space_group": "C2/m", "property": "relaxed structure and formation energy", "method": {"name": "r²SCAN+rVV10", "program": "our DFT code", "known_error": "On compounds with a large volume per atom in our tests, it missed measured formation enthalpies by 0.06 eV per atom and volumes by 1.7% on average."}, "notes": ["A learned potential took the relaxation's first steps, and DFT finished it. No distortion of lower symmetry was looked for, except any that an order of spins or orbitals brings, so the crystal may be unstable against one.", "The values with spin–orbit coupling rest on a further run, with no atom moved. All the others leave it out. In our tests on six compounds, our DFT code and VASP differed by 0.01 eV per atom on average in the coupling's effect on the formation energy.", "The hull is built from a list of measured and predicted phases of these elements, in the same method. Most of those were relaxed by a learned potential and then loosely by DFT, which in a few left the potential's cell as it was.", "Without spin–orbit coupling, which lowers free atoms of Tl, Pb, Bi and Po, the cohesive energy is too high.", "The density takes Po's mass number as 209.", "A label such as Ca1 counts that element's sites, in the structure's order.", "Our list of phases has no other structure of this formula, so none was compared.", "Nearly all the compounds of Po from which the hull is built are copies of like elements' compounds, so a missing competing phase is likelier than usual.", "Polonium has no stable isotope, so this crystal is radioactive.", "Without spin–orbit coupling, the gap in r²SCAN+rVV10 of a compound of Pb, Bi or Po can be far wider than the real one, as it is in PbTe and Bi₂Te₃.", "With spin–orbit coupling a gap in r²SCAN+rVV10 is usually too narrow, so it needn't be nearer the real one than the gap without."], "structure": {"cell": {"a": 7.368, "b": 12.753, "c": 7.359, "beta": 109.52}, "sites": [["Ca", "4i", 0.2621, 0, 0.7425], ["Ca", "8j", 0.2402, 0.3257, 0.7439], ["Po", "2a", 0, 0, 0], ["Se", "2d", 0, 0.5, 0.5], ["Se", "4g", 0, 0.3334, 0], ["Se", "4h", 0, 0.1644, 0.5]], "relaxed_in": "r²SCAN+rVV10", "before_relaxation": {"source": "a guess, made by putting other elements into another crystal's structure, with its cell estimated from like compounds, by learned potentials and a fit to DFT's volumes", "space_group": "C2/m", "cell": {"a": 7.403, "b": 12.819, "c": 7.396, "beta": 109.51}, "sites": [["Ca", "4i", 0.2618, 0, 0.7428], ["Ca", "8j", 0.2406, 0.326, 0.7443], ["Po", "2a", 0, 0, 0], ["Se", "2d", 0, 0.5, 0.5], ["Se", "4g", 0, 0.3335, 0], ["Se", "4h", 0, 0.1648, 0.5]]}}, "values": {"formation_energy_eV_per_atom": -2.192, "energy_above_hull_meV_per_atom": 27, "cohesive_energy_eV_per_atom": 4.63, "band_gap_eV": 2.15, "gap_is_direct": false, "least_direct_gap_eV": 2.67, "density_g_per_cm3": 4.3, "volume_Å3_per_atom": 27.15, "magnetic_order": "none", "formation_energy_with_spin_orbit_eV_per_atom": -2.172, "band_gap_with_spin_orbit_eV": 1.79, "least_direct_gap_with_spin_orbit_eV": 2.27, "dimensions_of_bonding": 3, "is_polar": false, "nearest_neighbours_Å": {"Ca–Se": 2.89, "Ca–Po": 3.12}, "neighbours": {"Ca1": "5 Se (1 at 2.89, 2 at 2.99 and 2 at 3.00 Å) and 1 Po at 3.13 Å", "Ca2": "5 Se (1 at 2.91, 2 at 2.99 and 2 at 3.03 Å) and 1 Po at 3.12 Å", "Po": "6 Ca (4 at 3.12 and 2 at 3.13 Å) [octahedron]", "Se1": "6 Ca (2 at 2.89 and 4 at 3.03 Å)", "Se2": "6 Ca at 2.99 Å", "Se3": "6 Ca (2 at 2.91, 2 at 3.00 and 2 at 3.03 Å)"}, "lowest_mixture_of_other_formulas": [{"formula": "CaSe", "space_group": "Fm-3m", "share_of_atoms": 0.833, "formation_energy_eV_per_atom": -2.337, "structure_is_from": "the Materials Project"}, {"formula": "CaPo", "space_group": "Fm-3m", "share_of_atoms": 0.167, "formation_energy_eV_per_atom": -1.632, "structure_is_by_analogy": true}], "energy_above_that_mixture_meV_per_atom": 27}, "notes_on_the_results": {"notes": ["Through its 5 Se, each Ca shares edges with 8 Ca, and corners with 9 Ca (Ca–Se–Ca 94 to 180°). That count leaves out Po.", "The formation energy is relative to fcc Ca, simple cubic Po and trigonal Se.", "The relaxed crystal is itself among the listed phases, one built by analogy with a form of Ca₆TeSe₅.", "No moments survive from a start with parallel spins.", "The band gap is indirect, from Γ to the zone-boundary point k = (0.5, 0.5, −0.5). The least direct gap lies at the zone-boundary point k = (0, 1, 0). Here k is in the reciprocal axes of the conventional cell."]}, "run_times": {"relaxation_and_ground_state": ["The learned potential PET-MAD, first guess at the structure, which DFT may not use (12 atoms): 9 s on 4 vCPUs (Intel Xeon).", "Our DFT code, r²SCAN+rVV10 single point, 2 runs (12 atoms, 3×3×3 k-mesh): 27 s and 61 s (spin-polarised) on 4 vCPUs (Intel Xeon).", "Our DFT code, r²SCAN+rVV10 single point (12 atoms, 5×5×5 k-mesh): 21 s on 16 vCPUs (Intel Xeon).", "Our DFT code, r²SCAN+rVV10 relaxation (12 atoms, 3×3×3 k-mesh, 7 steps): 51 s on 16 vCPUs (Intel Xeon).", "Our DFT code, r²SCAN+rVV10 single point with band energies, 2 runs (12 atoms, 3×3×3 k-mesh): 7 s (bands at 33 k-points) and 18 s (bands at 84 k-points) on 16 vCPUs.", "Our DFT code, r²SCAN+rVV10+SOC single point with band energies, 2 runs (12 atoms, 3×3×3 k-mesh): 78 s (bands at 11 k-points) and 10 min (with a search for the band edges over many further k-points) on 16 vCPUs (Intel Xeon).", "Together these used 3.6 vCPU-hours."]}}